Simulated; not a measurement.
{"what": "Modifying a surface, as before an etch: added O, on 4H-SiC(0001), with one H on each top Si atom", "coverage": "2 O atoms in the cell, which is 2.0 per nm², or 1/6 for each (1×1) cell of the unreconstructed face", "series": "The coverage changes, through 1, 2, 6, 12 and 24 in the cell.", "method": "Plane-wave PAW DFT in our DFT code, with a smooth cutoff centred on 570 eV, a Γ-centred 3×3 mesh, a dipole correction, and Gaussian smearing of 0.02 eV, extrapolated to zero. Slabs and gases were relaxed in r²SCAN+rVV10. RPBE, rev-vdW-DF2 and HSE06 are single points on the r²SCAN+rVV10 structures and lattice, and of those only rev-vdW-DF2 has dispersion. The cell keeps the untreated lattice, so a modified layer can be strained. Energies have no zero-point, thermal or spin–orbit terms, and none is a barrier. Each slab's energy had a search for lower electronic states, spin-polarised ones included (a lighter one in HSE06). Each gas is the lowest of a few shapes, in each functional's own lowest spin, which needn't be the measured ground state.", "starting_surface": "C₄₈H₂₄Si₄₈, over 98.3 Å². The slab was cut from the bulk crystal, with 4 bilayers and an H-capped back. The lowest bilayer and its H are held. It ends on a hexagonally stacked bilayer, which is one of this polytype's two sorts of terrace.", "search": "Basin hopping with short anneals, on the learned potentials PET-MAD-XS and PET-MAD-S (1.6), which have no spin, tried 4,987 structures, with the added atoms on the surface, in its bonds and beneath it. The lowest structures at a neighbouring coverage (after a further search) were also tried here, first on a learned potential. The surface's own atoms could move, but none was added or lost. A structure didn't count if a molecule had come off, if two like added atoms had bonded, if one lay among the held atoms, or if it stood over 6 Å above the starting top. DFT calculated 8 of them and relaxed 8, with PET-MAD-S choosing the optimiser's steps. The lowest in this cell needn't be the real surface's form, nor one that it can reach.", "known_errors": "This kind's check against measurements passed for structures, and missed for energies and levels. In r²SCAN+rVV10, 25 bond lengths of adatoms on metals, Si and Ge were off by a mean 1.3% (0.03 Å), and the commonest site was right in all 30 layers, though for I on Ni(100) the lowest structure was a rebuilt one, and not the measured overlayer. It overbound H, O, Cl and I on metals by a mean 12% of the bond to the free atom (0.41 eV in 14 cases, against a mark of 8%), and by 28% in the four with a halogen. On those 14, rev-vdW-DF2 erred by 12% and RPBE by 5%. They take the lowest calculated coverage, which can be below the measured one. In r²SCAN+rVV10, eight changes of a work function, ionisation energy or electron affinity were off by a mean 38% (0.51 eV, against a mark of 25%), and 11 of 12 measured signs were right. The largest error was 87% (2.6 eV), for O on diamond, where the search found a rebuilt layer that the real surface needn't have. No binding energy was checked on a semiconductor. Against nine measured enthalpies of reactions among main-group gases, the bare electronic energies were off by a mean 2% (0.16 eV) in r²SCAN+rVV10, 8% in RPBE, 5% in rev-vdW-DF2 and 2% in HSE06. Against four of tungsten's fluorides, which also lack spin–orbit coupling, r²SCAN+rVV10 overbound by a mean 7% (0.9 eV). Removal energies haven't been checked against measurements, and aren't etch rates. They can jump by several eV between coverages, with how well the hole heals. Of about 1,600 whose remaining atoms another calculation also reached, a fifth were over 10% lower with the rest in its lowest known form. RPBE's removal energies can be far below the others'. In one test each on Si, TiN and HfO₂, relaxing the slabs in RPBE at its own volume raised them by 1, 5 and 19% (up to 0.65 eV), which closed under a fifth of that difference. A second search, twice as hard and from another seed, ended over 0.05 eV a cell above or below the first in 3 of 78 plain overlayers, and in 33 of 76 rebuilt layers. Those 33 differed by a median 3% of the mean reaction energy (0.04 eV), and four by over 10%. On the same structures and one k-point, VASP differed from our DFT code by a mean 0.7% in both 173 reaction energies (0.01 eV) and 100 removal energies (0.03 eV). Lower structures can still have been missed. A rebuilt layer's shift of levels depends on the structure that its search ended in, which all the methods share. In 76 such layers a second search moved it by a mean 22% (0.24 eV) in r²SCAN+rVV10, and by up to 2 eV, with a change of sign. It moved 78 plain overlayers' shifts by a mean 4%, and seven of those by 0.05 to 0.5 eV.", "lowest_structure_in_r²SCAN+rVV10": "Back bonds broken in the cell: 12. Added atoms that lie beneath a neighbour: 0. Atoms other than H, N, O, S and halogens that lie over 1.2 Å from the starting places that they best match: 12 Si (up to 1.8 Å). With so many moved, another matching of the atoms could give far fewer broken and new bonds. New bonds among the surface's own atoms: 12 C–Si. Its top plane has slid as a whole into another stacking, which counts as broken and new bonds.", "reaction_energies_eV (negative is downhill)": [{"reaction": "1/2 O₂(g) → O(surface)", "mean_from_the_starting_surface": {"r²SCAN+rVV10": -3.54, "RPBE": -3.01, "rev-vdW-DF2": -3.4, "HSE06": -3.4}, "methods_on_its_sign": "they agree", "mean_from_1_to_2_in_the_cell": {"r²SCAN+rVV10": -3.63, "RPBE": -3.06, "rev-vdW-DF2": -3.49, "HSE06": -3.47}}, {"reaction": "O(g) → O(surface)", "mean_from_the_starting_surface": {"r²SCAN+rVV10": -6.38, "RPBE": -5.91, "rev-vdW-DF2": -6.48, "HSE06": -6.11}, "methods_on_its_sign": "they agree"}, {"reaction": "H₂O(g) → O(surface) + H₂(g)", "mean_from_the_starting_surface": {"r²SCAN+rVV10": -1.06, "RPBE": -0.65, "rev-vdW-DF2": -0.97, "HSE06": -0.78}, "methods_on_its_sign": "they agree"}], "taking_off_an_atom": {"about": "The energy to take one atom of the surface into the gas, alone or with ligands from within 5 Å. PET-MAD-S ranked up to 12 unlike atoms that have enough within that reach, mostly with only their own and the nearest others, and DFT relaxed what the easiest of those left behind. That had no further search, so each value is an upper bound on its reaction's energy in this cell. A lone atom was taken from a modified site. Bonds and moves are net changes, since a like atom can drop into the hole. Only these products were tried.", "from_this_surface": [{"leaves_as": "Si(g)", "its_unpaired_electrons_in_r²SCAN+rVV10": 2, "energy_eV": {"r²SCAN+rVV10": 11.68, "RPBE": 10.77, "rev-vdW-DF2": 11.34, "HSE06": 11.62}, "methods_on_the_sign": "they agree", "bonds_cut": {"C–Si": 3, "Si–O": 1}, "net_bonds_gained_by_the_rest": {"C–O": 1}, "atoms_tried": 1, "largest_move_of_the_rest_Å": 1.56}, {"leaves_as": "SiO(g)", "its_unpaired_electrons_in_r²SCAN+rVV10": 0, "energy_eV": {"r²SCAN+rVV10": 7.02, "RPBE": 5.78, "rev-vdW-DF2": 6.58, "HSE06": 6.91}, "methods_on_the_sign": "they agree", "bonds_cut": {"C–Si": 3, "O–H": 1}, "net_bonds_gained_by_the_rest": {"C–H": 1}, "its_ligands": "It had 1 of its 1 ligand already.", "atoms_tried": 4, "largest_move_of_the_rest_Å": 2.53}, {"leaves_as": "CO₂(g)", "its_unpaired_electrons_in_r²SCAN+rVV10": 0, "energy_eV": {"r²SCAN+rVV10": 7.54, "RPBE": 5.7, "rev-vdW-DF2": 6.73, "HSE06": 7.1}, "methods_on_the_sign": "they agree", "bonds_cut": {"C–Si": 4, "Si–O": 2, "O–H": 2}, "net_bonds_gained_by_the_rest": {"Si–Si": 1, "Si–H": 2}, "its_ligands": "It had none of its 2 ligands, and took 2 from other atoms.", "atoms_tried": 3, "largest_move_of_the_rest_Å": 1.09}], "from_the_starting_surface": [{"leaves_as": "SiH(g)", "its_unpaired_electrons_in_r²SCAN+rVV10": 1, "energy_eV": {"r²SCAN+rVV10": 8.94, "RPBE": 7.86, "rev-vdW-DF2": 8.6, "HSE06": 8.72}, "methods_on_the_sign": "they agree", "bonds_cut": {"C–Si": 3, "Si–H": 2}, "net_bonds_gained_by_the_rest": {"C–H": 1}, "its_ligands": "It had 1 of its 1 ligand, but by the net change it left 1 of those behind, and took 1 from other atoms.", "atoms_tried": 1, "largest_move_of_the_rest_Å": 1.93}]}, "the_modified_layer": {"about": "All in r²SCAN+rVV10, as means over each group. For the surface's own atoms, two numbers are the values before and after the modification. Bonds are judged by distance. A back bond joins two of the starting surface's atoms, other than H and terminal groups, and counts as broken once it's 25% longer or another atom has gone into it. ICOHP (more negative for a stronger covalent bond, and not a bond energy) and the bond order ICOBI come from our DFT code's own, still provisional projection, and compare only between bonds of the same elements. Bader's charges are left out where their basins are in doubt. Löwdin's depend on the projection, and show only trends.", "added_atoms": [{"atoms": "2 O, bonded to 1 H and 1 Si", "height_over_those_Å": 0.58, "Bader_charge_e": -1.45, "Löwdin_charge_e": -0.75, "O–Si": {"length_Å": 1.65, "ICOHP_eV": -8.78, "ICOBI": 0.78}, "O–H": {"length_Å": 0.964, "ICOHP_eV": -9.25, "ICOBI": 0.79}}], "lowest_and_highest_added_atom_over_the_starting_top_Å": [0.14, 0.15], "mean_distance_to_the_nearest_like_added_atom_Å": {"O": 2.96}, "the_surface's_atoms": [{"atoms": "2 Si, bonded to 1 O of the added atoms", "rise_Å": -0.01, "Bader_charge_e": [2.87, 3.03], "change_of_Löwdin_charge_e": 0.34, "back_bonds_an_atom": {"before": 3.0, "kept": 2.0, "broken": 1.0, "new": {"C": 1.0}}, "kept_back_bonds": {"to": "C", "length_Å": [1.879, 1.871], "ICOHP_eV": [-7.02, -7.28], "ICOBI": [0.842, 0.811]}}], "broken_back_bonds_in_the_cell": 12}, "levels_eV": {"about": "The edges are the highest filled and lowest empty levels on the mesh, from the vacuum over the top face. The whole slab's are often states of its untreated back, so the upper half's take only levels with a third or more of their weight above about the starting slab's middle, and can jump by 1 eV or more as a level crosses that share. They are a thin slab's, which may be surface states, and aren't the bulk's ionisation energy or electron affinity.", "edges": {"r²SCAN+rVV10": {"before": {"whole_slab": [-6.13, -3.29], "upper_half": [-6.39, -3.29]}, "after": {"whole_slab": [-5.87, -3.46], "upper_half": [-6.21, -3.46]}}, "HSE06": {"before": {"whole_slab": [-6.5, -3.08], "upper_half": [-6.76, -3.08]}, "after": {"whole_slab": [-6.26, -3.28], "upper_half": [-6.61, -3.28]}}}, "rise_of_the_vacuum_level_over_the_held_atoms'_potential": {"r²SCAN+rVV10": -0.28, "RPBE": -0.28, "rev-vdW-DF2": -0.26, "HSE06": -0.26}}, "other_structures": {"others_that_r²SCAN+rVV10_relaxed_to_within_0.01_to_0.2_eV_a_cell": 5, "some_with_other_sites_or_bonds (which needn't be the next lowest)": [{"r²SCAN+rVV10_energy_above_this_one_eV_a_cell": 0.05, "added_atoms": "2 O bonded to 1 H and 1 Si. Broken bonds of the surface's own: 0."}]}, "structure": {"about": "Relaxed in r²SCAN+rVV10, in Cartesian Å, and without its 82 deepest atoms.", "cell": [[10.652, 0.0, 0.0], [-5.326, 9.225, 0.0], [0.0, 0.0, 30.0]], "added": ["O 0.82 7.73 12.91", "O 3.39 9.20 12.90"], "others": ["H 9.51 0.01 13.43", "H 1.59 8.13 13.34", "H -1.80 6.13 12.76", "H 0.89 4.59 12.76", "H 3.52 0.02 12.76", "H -1.77 3.09 12.76", "H 6.20 1.57 12.75", "H 3.55 3.08 12.75", "H 6.21 4.62 12.75", "H 3.57 6.13 12.75", "H 0.89 1.52 12.75", "H -4.44 7.70 12.75", "Si -1.78 6.15 11.27", "Si 0.89 7.70 11.27", "Si 3.55 0.00 11.27", "Si 0.89 4.61 11.27", "Si 6.21 1.54 11.27", "Si 8.87 3.08 11.27", "Si 3.55 3.07 11.26", "Si 3.55 6.15 11.26", "Si 6.21 4.61 11.26", "Si 0.89 1.54 11.25", "Si -4.44 7.69 11.25", "Si 3.54 9.22 11.24", "C -0.88 7.69 10.65", "C 9.76 1.53 10.65", "C 1.77 6.16 10.65", "C -0.89 4.61 10.64", "C 1.77 3.08 10.64", "C 7.10 6.15 10.64", "C 4.44 1.54 10.64", "C 7.10 3.08 10.64", "C 4.44 7.69 10.64", "C 1.78 9.22 10.64", "C 4.44 4.61 10.64", "C 1.78 0.00 10.64", "Si -0.89 7.69 8.76", "Si 1.77 6.15 8.76"]}, "run_times": ["r²SCAN+rVV10 relaxation of the starting surface in our DFT code, with other functionals' single points (120 atoms): 1,669 s on 16 vCPUs (Intel Xeon).", "r²SCAN+rVV10 relaxations of a gas in our DFT code, with other functionals' single points, 8 runs (1 to 3 atoms): 29 to 800 s each on 8 vCPUs (AMD EPYC).", "r²SCAN+rVV10 relaxations with the treatment undone, in our DFT code (120 atoms): 89 s on 16 vCPUs (AMD EPYC).", "r²SCAN+rVV10 relaxations of the surfaces that products leave behind, in our DFT code, with other functionals' single points, 3 runs (118 to 121 atoms): 731 to 13,132 s each on 16 vCPUs (AMD EPYC, Intel Xeon).", "HSE06 single points in our DFT code, from r²SCAN+rVV10's states (120 atoms): 1,717 s on 32 vCPUs (Intel Xeon).", "HSE06 single points in our DFT code, from r²SCAN+rVV10's states, 2 runs (118 to 122 atoms): 40 to 100 s each on one H100.", "basin hopping on the learned potentials PET-MAD-XS and PET-MAD-S (1.6), 3 runs (122 atoms): 1,186 to 1,750 s each on 16 vCPUs (AMD EPYC).", "r²SCAN+rVV10 relaxations of a coverage's candidates in our DFT code, with other functionals' single points (122 atoms): 1,951 s on 16 vCPUs (AMD EPYC).", "relaxations with a learned potential, and not DFT (122 atoms): 1 s on one shared H100."]}